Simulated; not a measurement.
{"formula": "La3Zr", "space_group": "I4/mmm", "property": "plasma frequency and Fermi velocity", "method": {"name": "r²SCAN", "program": "The DFT code and BoltzTraP2 26.3.1", "known_error": "In our tests on 28 metals, its plasma frequencies missed the measured ones by 13% in the median and were mostly too high, most of all in the magnets Fe and FeSn, at 1.7 and 2.6 times the measured."}, "notes": ["BoltzTraP2 interpolated the bands from 380 irreducible k-points. The sums over the Fermi surface are at 300 K, without spin–orbit coupling. The plasma frequency is Drude's, unscreened. All electrons are taken to have one mean free path λ, which isn't calculated. Correlations that make electrons heavier are left out."], "values": {"plasma_frequency_eV": 4.0, "rms_fermi_velocity_1e5_m_per_s": 3.92, "resistivity_times_mean_free_path_1e-16_ohm_m2": 12.9, "lowest_plasma_frequency_eV": 3.93, "highest_plasma_frequency_eV": 4.12, "resistivity_times_mean_free_path_along_best_axis_1e-16_ohm_m2": 12.9, "resistivity_times_mean_free_path_along_worst_axis_1e-16_ohm_m2": 12.9}, "structure": {"cell": {"a": 5.023, "c": 10.213}, "sites": [["La", "2a", 0, 0, 0], ["La", "4d", 0, 0.5, 0.25], ["Zr", "2b", 0, 0, 0.5]], "relaxed_in": "r²SCAN", "starting_structure": "a calculated one from the Alexandria database"}, "ground_state": {"method": "r²SCAN", "program": "dft", "energy_above_hull_meV_per_atom": 162, "magnetic_order": "none"}, "notes_on_the_results": {"notes": ["The plasma frequency is 3.93 eV in the ab plane and 4.12 along c, with a root mean square of 4.00. On their own k-mesh, these sums have 1.28 states per eV and atom at the Fermi level."]}, "run_times": {"this_property": ["r²SCAN single point with band energies, 5 runs (4 atoms, 400 k-points): from 8 s (bands at 66 k-points) to 18 s (bands at 380 k-points) on 4 vCPUs (Intel Xeon), summing to 66 s.", "BoltzTraP2, band interpolation and Boltzmann transport, 3 runs (4 atoms, 8 bands): from 4 s (66 irreducible k-points) to 6 s (380 irreducible k-points) on 4 vCPUs (Intel Xeon), summing to 14 s.", "Together these used 5.3 vCPU-minutes."]}}